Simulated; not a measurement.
{"formula": "NdB6", "space_group": "Pm-3m", "property": "orbital make-up of the electronic states", "method": {"name": "r²SCAN, with Löwdin's projections of the states", "program": "our DFT code", "known_error": "In our tests on 61 crystals, our DFT code and VASP agreed within 0.05 eV on a centre and 1 point on a share nine times in ten, but another choice of orbitals often changes a share by 10 to 60% of itself, and typically moves a centre by 0.1 eV, or by 0.3 for an early metal's d and 0.7 for a metal's p."}, "notes": ["Our DFT code projects the states on free atoms' orbitals, made orthogonal by Löwdin's method, and our own script averages over energy, so counts and shares are approximate.", "A shell's centre is the mean energy of the middle 80% of its filled states, over all its element's atoms, and its marks are the means around their 10% and 90% points. Its count includes its share of the bonds, so a formally empty shell has one too.", "Energies are from the Fermi level, and states are counted down to −17 eV. A shell may have gaps between its marks, so its centre is a mean and needn't be a level. Weight in a distant band can pull a mark far out, and the centre too.", "Densities of states are of both spins, and are converged to about 5%, except beside narrow peaks and in dips. Those at the Fermi level are averaged over about 0.1 eV, so beside a steep edge they take in its tail.", "The rest of the states lies in shells that aren't named, such as most elements' outer s, or in no orbital, as between the atoms. Most metals' empty p shells aren't projected on, so their neighbours' counts and shares take in part of that weight.", "The d shell of Nd is wide enough to take in part of the neighbours' states, so its weight in the filled states and at the Fermi level can be too high.", "The remaining notes are on the crystal's structure and ground state.", "Nd is calculated as trivalent, with its 4f electrons held in the core, so their moment and levels are left out. Its PAW file is pslibrary's, regenerated with an added f projector that was set by agreement with VASP."], "values": {"filled_shells": {"Nd 5d": {"electrons_per_atom": 1.7, "centre_eV": -4.68, "lower_mark_eV": -10.1, "upper_mark_eV": -0.5}, "B 2p": {"electrons_per_atom": 2.5, "centre_eV": -6.08, "lower_mark_eV": -12.2, "upper_mark_eV": -2.9}}, "states_at_the_fermi_level_per_eV_per_atom": 0.1, "mean_states_per_eV_per_atom_in_ranges_from_the_fermi_level": {"−1.5 to 0 eV": 0.075, "−0.3 to 0 eV": 0.11, "0 to 0.3 eV": 0.1, "0 to 1.5 eV": 0.17}, "shares_at_the_fermi_level_percent": {"Nd 5d": 48, "B 2p": 47, "the rest": 5}, "states_at_the_fermi_level_per_eV_per_atom_of_its_element": {"Nd 5d": 0.35, "B 2p": 0.056}}, "structure": {"cell": {"a": 4.129}, "sites": [["Nd", "1a", 0, 0, 0], ["B", "6f", 0.1998, 0.5, 0.5]], "relaxed_in": "r²SCAN", "starting_structure": "a measured one from the Crystallography Open Database"}, "ground_state": {"method": "r²SCAN", "program": "our DFT code", "energy_above_hull_meV_per_atom": 0, "magnetic_order_without_4f_moments": "none"}, "notes_on_the_results": {"notes": ["Within 1.5 eV of the Fermi level the density of states, per eV and atom and averaged over about 0.1 eV, is highest (0.36) at +1.45 eV. Within 1.5 eV of the Fermi level it is lowest (0.047) at the lower end of that range."]}, "run_times": {"this_property": ["Our DFT code, r²SCAN single point with density of states (7 atoms, 9×9×9 k-mesh, 16×16×16 k-mesh for the density of states): 5 s on 4 vCPUs (AMD EPYC)."]}}